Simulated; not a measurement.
{"formula": "SrAm3V4O16", "space_group": "P-4m2", "property": "orbital make-up of the electronic states", "method": {"name": "r²SCAN, with Löwdin's projections of the states", "program": "our DFT code", "known_error": "In our tests on 61 crystals, our DFT code and VASP agreed within 0.05 eV on a centre and 1 point on a share nine times in ten, but another choice of orbitals often changes a share by 10 to 60% of itself, and typically moves a centre by 0.1 eV, or by 0.3 for an early metal's d and 0.7 for a metal's p."}, "notes": ["Our DFT code projects the states on free atoms' orbitals, made orthogonal by Löwdin's method, and our own script averages over energy, so counts and shares are approximate.", "A shell's centre is the mean energy of the middle 80% of its filled states, over all its element's atoms, and its marks are the means around their 10% and 90% points. Its count includes its share of the bonds, so a formally empty shell has one too.", "What a shell has below the lowest energy that is counted, as in the 2s bands of N, O and F, is left out, so its count can be short.", "Energies are from the Fermi level, and states are counted down to −12 eV. A shell may have gaps between its marks, so its centre is a mean and needn't be a level. Weight in a distant band can pull a mark far out, and the centre too.", "In reality the 5f states of Am are much changed by spin–orbit coupling and by correlation, which are left out, so their figures are only a rough guide.", "Densities of states are of both spins, and are converged to about 5%, except beside narrow peaks and in dips. Those at the Fermi level are averaged over about 0.1 eV, so beside a steep edge they take in its tail.", "The rest of the states lies in shells that aren't named, such as most elements' outer s, or in no orbital, as between the atoms. Most metals' empty p shells aren't projected on, so their neighbours' counts and shares take in part of that weight.", "The empty d shell of Sr is projected on for the shares, and not for the counts.", "The d shells of Sr and Am are wide enough to take in part of the neighbours' states, so their weight in the filled states and at the Fermi level can be too high.", "The remaining notes are on the crystal's structure and ground state.", "Nearly all the compounds of Am from which the hull is built are copies of like elements' compounds, so a missing competing phase is likelier than usual.", "A partly filled 5f shell has several states in r²SCAN, and a calculation can end in one that is up to 0.1 eV per atom above the lowest, with another gap and another ranking of the magnetic orders. In our tests against measurement, r²SCAN bound trivalent americium too weakly, by about 0.8 eV for each Am atom, and tetravalent by 0.4. So it can make americium divalent where it really isn't.", "r²SCAN puts the filled 5f levels of americium too high and the empty ones too low, which can close a gap, and then makes its magnetic order unreliable.", "Without a U, r²SCAN can turn an insulating oxide or halide with moments into a metal.", "r²SCAN can give a metal moments that are too large, or that the real one lacks, and can choose the wrong order."], "caution": "The crystal's structure or ground state is in some doubt; see the notes after the results.", "structure": {"cell": {"a": 7.281, "c": 6.43}, "sites": [["Sr", "1a", 0, 0, 0], ["Am", "1c", 0.5, 0.5, 0.5], ["Am", "2g", 0, 0.5, 0.2488], ["V", "1b", 0.5, 0.5, 0], ["V", "1d", 0, 0, 0.5], ["V", "2g", 0, 0.5, 0.7462], ["O", "4j", 0.1883, 0, 0.6601], ["O", "4j", 0.3261, 0, 0.082], ["O", "4k", 0.1847, 0.5, 0.5743], ["O", "4k", 0.3186, 0.5, 0.1695]], "relaxed_in": "r²SCAN", "starting_structure": "a guess, made by putting other elements into another crystal's structure, with its cell estimated from like compounds, by learned potentials and a fit to DFT's volumes"}, "values": {"filled_shells": {"Am 6d": {"electrons_per_atom": 1.2, "centre_eV": -4.24, "lower_mark_eV": -5.4, "upper_mark_eV": -2.6}, "Am 5f": {"electrons_per_atom": 6.0, "centre_eV": -1.12, "lower_mark_eV": -3.1, "upper_mark_eV": -0.3}, "V 3d": {"electrons_per_atom": 2.9, "centre_eV": -4.46, "lower_mark_eV": -5.4, "upper_mark_eV": -3.3}, "O 2p": {"electrons_per_atom": 4.8, "centre_eV": -3.47, "lower_mark_eV": -5.1, "upper_mark_eV": -1.9}}, "states_at_the_fermi_level_per_eV_per_atom": 0.39, "mean_states_per_eV_per_atom_in_ranges_from_the_fermi_level": {"−1.5 to 0 eV": 0.47, "−0.3 to 0 eV": 0.27, "0 to 0.3 eV": 0.15, "0 to 1.5 eV": 0.11}, "shares_at_the_fermi_level_percent": {"Am 5f": 83, "O 2p": 13, "Am 6d": 1, "V 3d": 1, "the rest": 2}, "states_at_the_fermi_level_per_eV_per_atom_of_its_element": {"Sr 4d": 0.003, "Am 6d": 0.033, "Am 5f": 2.63, "V 3d": 0.023, "O 2p": 0.076}}, "ground_state": {"method": "r²SCAN", "program": "our DFT code", "energy_above_hull_meV_per_atom": 0, "magnetic_order": "ferrimagnetic", "kind_of_order_is_decided_in_this_method": false}, "notes_on_the_results": {"notes": ["Within 1.5 eV of the Fermi level the density of states, per eV and atom and averaged over about 0.1 eV, is highest (1.00) at −0.70 eV. It stays above half of that from −0.83 to −0.48 eV. Within 1.5 eV of the Fermi level it is lowest (0.000) at +1.20 eV.", "The remaining notes are on the crystal's structure and ground state.", "The ground state's moments on americium are the spins alone, without the orbital moments that spin–orbit coupling brings. The real moments on americium, and their order, may be quite different, or they may vanish.", "The magnetic order is undecided, since the lowest states are too close to rank with confidence.", "In its magnetic order, a distortion strains the crystal by up to 0.3% and shifts atoms by up to 0.08 Å, which is averaged out in the structure that is given."]}, "run_times": {"this_property": ["Our DFT code, r²SCAN single point with density of states, 2 runs (24 atoms, 150 k-points, 810-point k-mesh for the density of states, spin-polarised): 8.5 to 9.2 min each on 16 vCPUs (Intel Xeon).", "Of these, the runs added for the analysis of the shells (methods run: r²SCAN) used 2.5 vCPU-hours.", "Of these, the runs added for the analysis of the Fermi level (methods run: r²SCAN) used 2.3 vCPU-hours.", "A calculation may also rest on runs that weren't added for it."]}}